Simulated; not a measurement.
{"formula": "Bi2FePdO6", "space_group": "P2_1/c", "property": "refractive index and optical absorption", "method": {"name": "r²SCAN+U by independent particles, moved to HSE06's gap, without excitons, local fields, phonons or spin–orbit coupling", "program": "dft", "known_error": "We have no test on magnets, and in our tests on 54 other crystals with direct gaps over 1.2 eV, it missed the refractive index measured below the gap by 3% on average."}, "notes": ["Spin–orbit coupling, which is left out, may change the gap and this spectrum.", "The onsets share the error of HSE06's gap. In our tests on 44 magnetic insulators of 3d metals, HSE06 missed the measured gap, mostly an edge of absorption, by 0.7 eV on average, and was usually too wide.", "Coordinates of k are in the reciprocal axes of the conventional cell.", "The remaining notes are on the crystal's structure and ground state.", "r²SCAN+U can choose the wrong magnetic order, or give one to a crystal that really has none."], "caution": "Some of these results are doubtful; see the notes after them.", "structure": {"cell": {"a": 5.44, "b": 5.966, "c": 9.378, "beta": 125.02}, "sites": [["Bi", "4e", 0.2743, 0.0626, 0.7617], ["Fe", "2a", 0, 0, 0], ["Pd", "2d", 0.5, 0, 0.5], ["O", "4e", 0.1447, 0.0401, 0.2508], ["O", "4e", 0.2517, 0.7115, 0.0582], ["O", "4e", 0.3458, 0.1677, 0.0342]], "relaxed_in": "r²SCAN+U (U = 2.5 eV on Fe)", "starting_structure": "a calculated one from the Alexandria database"}, "values": {"refractive_index_at_long_wavelengths": 2.88, "electronic_permittivity": 8.28, "refractive_index_at_589_nm": 3.36, "refractive_index_at_589_nm_by_polarisation": {"at 20° from a": 3.12, "at 55° from c": 3.43, "along b": 3.51}, "birefringence_at_long_wavelengths": 0.126, "birefringence_at_589_nm": 0.393, "abbe_number": null, "onset_of_direct_absorption_at_1_per_μm_eV": 1.82, "onset_above_band_gap_eV": 0.2, "onset_of_direct_absorption_at_10_per_μm_eV": 2.38, "direct_absorption_at_589_nm_per_μm": 5.6, "efficiency_of_an_ideal_solar_cell_0.5_μm_thick_by_direct_absorption_percent": 23.1}, "ground_state": {"method": "r²SCAN+U", "program": "dft", "energy_above_hull_meV_per_atom": 84, "magnetic_order": "antiferromagnetic"}, "notes_on_the_results": {"notes": ["Every transition is moved up by 1.07 eV, which makes the least direct gap 1.80 eV, as in HSE06. The band gap in HSE06 is 1.62 eV, and without phonons nothing is absorbed between the two.", "The transition across r²SCAN+U's least direct gap, at a point near k = (0.34, 0.36, −0.78), is weak: its Kane energy 2|p|²/m is 0.02 eV, as a mean over polarisations. No transition at that point up to 3.0 eV higher has a mean Kane energy of 1 eV.", "The polarisations' onsets lie close together: their spread, from where one reaches 1 per μm to where all do, is 0.05 eV.", "Up to 9 eV, the mean ε₂, smoothed by 0.1 eV, has peaks of 7.6 at 3.5 eV, 7.8 at 5.8 eV and 7.8 at 7.1 eV.", "Light of 589 nm lies above the direct gap, so the index there is the real part of a complex one, which we haven't tested and which can change fast with the wavelength. The mean index doesn't rise from 656 nm to 486, where it is 3.37 and 3.34, so it has no Abbe number.", "Sunlight (AM1.5G) offers 24.8 mA/cm² above the band gap of 1.62 eV, of which a film 500 nm thick on a mirror, with no reflection at its front, absorbs 19.1 by direct transitions. With only the radiative loss of a perfect absorber with that gap, a film's efficiency would be 23.1%. That is as uncertain as the absorption near the edge.", "The shift exceeds the gap that it corrects, so the strength of the absorption near the edge is uncertain. Where that absorption is strong, the index is uncertain too, even at long wavelengths. In a magnet one shift for all transitions is crude, and those within an ion's own shell, which colour many such crystals, are missing. With Bi, spin–orbit coupling could lower the edge by anything from almost nothing to about 1.2 eV, and no value from this spectrum is corrected for that. If p, d or f levels of Bi form a band edge, spin–orbit coupling mixes them, which can brighten a weak or forbidden transition, though not one that parity forbids.", "HSE06 can hold up moments and open a false gap in a compound of a 4d or 5d metal that is really a metal, as many ruthenates and molybdates are.", "The remaining notes are on the crystal's structure and ground state.", "The crystal has moments on Pd, which has no U, and in our tests on such compounds the gap in r²SCAN+U was typically a third of HSE06's."]}, "run_times": {"this_property": ["HSE06 single point with band energies (20 atoms, 36 k-points, bands at 10 k-points, spin-polarised): 52 s on 16 vCPUs (AMD EPYC).", "r²SCAN+U single point with independent-particle optics (20 atoms, 160 k-points, 80-point k-mesh for the optics, 176 bands, k·p interpolation between the k-points, spin-polarised): 1.9 min on 16 vCPUs (Intel Xeon).", "r²SCAN+U single point with independent-particle optics (20 atoms, 160 k-points, 1 k-point for the optics, 46 empty bands, spin-polarised): 87 s on 16 vCPUs (Intel Xeon).", "Together these used 67 vCPU-minutes."]}}